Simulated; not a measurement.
{"material": "Pm-3m Fe₄N(100) on Pm-3n Nb₃Te(100)", "family": "joints between two conductors", "design": {"substrate": "Nb3Te", "film": "Fe4N", "fit": 1}, "method": "One abrupt interface between two stoichiometric slabs in vacuum, at 0 K, with the film strained to the substrate. Indices are on the axes of each space group's standard setting. Each crystal was relaxed beforehand in r²SCAN+rVV10 in VASP. The learned potential PET-MAD ranked its faces and endings, and with D3 chose the arrangement, and but for magnetic metals and some other magnets set the film's thinning and inner displacements and each slab's far face, which DFT holds as they are. r²SCAN+rVV10 in our DFT code (PAW, 480 eV, dipole correction) relaxed up to 6 Å on each side of the interface, and the same atoms of each slab alone, for up to three pairs of endings. The values are those of the pair with the highest work of separation less the cost of its two cuts, which is the potential's less what the bare slabs gain in DFT.", "check_against_measurements": {"summary": "The works were compared with published values for 30 pairs. The 6 pairs of solid elements, whose values rest on estimated surface energies, were 0.27 J/m² off (root mean square), but the 24 of a metal on a carbide, nitride or boride, mostly measured as liquid drops and then raised by 28% (the median by which the solid metals' calculated surface energies exceed their liquids' measured surface tensions), were 1.3 J/m² too high on average, and their differences hardly beat predicting none (1.15 against 1.26 J/m²). The work functions of 41 faces, nearly all of elements, were 0.31 eV off, and 0.11 eV too low on average. Works between other compounds, and the distance, are unchecked. About a fifth of the library was added after this comparison: most of its magnets, ordered alloys and semimetals, every crystal of over 24 atoms, and those with Pr, Nd or a noble gas.", "properties": {"work of separation": {"bar": "missed, with an error in a change of 1.18 J/m², against a bar of 0.45 and 1.44 for predicting no change", "least_change_taken_as_resolved": "1.45 J/m²"}, "contact potential": {"bar": "missed, with an error in a change of 0.41 eV, against a bar of 0.30 and 0.82 for predicting no change", "least_change_taken_as_resolved": "0.45 eV"}}}, "warnings": ["r²SCAN often makes a magnetic metal's moments too large, as it may Fe₄N's.", "Nothing tests how far the two crystals would react in time, or whether this interface could be grown. Other faces, endings or oxygen contents can give very different values."], "substrate": {"formula": "Nb3Te", "space_group": "Pm-3n", "lattice_lengths_A": [5.254, 5.254, 5.254], "face": "(100)", "cells_in_the_ending": 1, "outer_planes_before_relaxing": "Nb, Nb₂Te at 1.3 Å, Nb at 2.6 Å", "on_the_relaxed_bare_face": "each element's outermost atom lies at a depth of 0.0 Å for Nb and 1.0 Å for Te", "bare_work_function_eV": 3.81}, "film": {"formula": "Fe4N", "space_group": "Pm-3m", "lattice_lengths_A": [3.789, 3.789, 3.789], "face": "(100)", "cells_in_the_ending": 1, "outer_planes_before_relaxing": "Fe₂, Fe₂N at 1.9 Å", "on_the_relaxed_bare_face": "each element's outermost atom lies at a depth of 0.0 Å for Fe and 2.1 Å for N", "note": "The lattice lengths are the unstrained crystal's, and the bare levels the strained film's.", "bare_work_function_eV": 4.55}, "fit": "2 cells of Fe₄N(100) on 1 of Nb₃Te(100), with [01-1] along [010], in 27.6 Å² and 60 atoms; the film is strained by −2.0% and −2.0% in the plane and +2.2% along its normal", "values": {"work_of_separation_J_per_m2": 4.0, "shortest_distance_across_A": 2.35, "contact_potential_eV": 0.74}, "standard_errors": {}, "definitions": {"work_of_separation_J_per_m2": "The energy to part the interface into two relaxed slabs, with the film still strained.", "shortest_distance_across_A": "The shortest distance between an atom of the substrate and one of the film.", "contact_potential_eV": "The film's work function less the substrate's, on the bare faces that join."}, "search": ["the learned potential PET-MAD, with D3's dispersion, relaxed 32 placings of 4 pairs of endings, and has a work of separation of 4.94 J/m² for this one", "Nb₃Te ends, before relaxing and in one cell of its face, in Nb, Nb₂Te at 1.3 Å, Nb at 2.6 Å", "Fe₄N ends, before relaxing and in one cell of its face, in Fe₂, Fe₂N at 1.9 Å", "the potential has no spin, and was given Cr in place of Fe", "in the search, magnetic Fe₄N kept its bulk's structure throughout"], "other_endings": ["in the same DFT with Nb₃Te ending in Nb₂Te, Nb at 1.3 Å, Nb₂Te at 2.6 Å, which ranks 0.12 J/m² behind: contact potential +0.68 eV and work of separation 3.87 J/m², with a bare work function of 3.87 eV for Nb₃Te and Fe–Te nearest across (its joined cell's furthest atom, of Nb, moved 0.17 Å)"], "bonding": "shortest distance across 2.35 Å (Fe–Nb, the film's atom first); contacts within 1.17 times their covalent radii and 0.7 Å of both atoms' shortest: Fe–Nb 32.6 per nm² at 2.35–3.05 Å, Fe–Te 7.2 per nm² at 2.86–3.08 Å", "magnetism": ["bulk Fe₄N is ferromagnetic, with 2.7 to 3.1 µB on Fe and 10.9 µB for each formula unit, which came lowest from 6 collinear starts in VASP's r²SCAN before it was relaxed, by 132 meV for each magnetic atom; longer and non-collinear orders weren't tried, and the real crystal's may differ", "in our DFT code's spheres, which differ from VASP's, its magnetic atoms nearest the interface have 2.6 to 3.0 µB on Fe, against 3.0 to 3.1 µB on Fe at the bare face; inside the slab they have 2.4 to 3.1 µB on Fe", "with spins started as in the bulk, the joined cell has 87.1 µB, and its parts 88.9"], "moments_of_the_structures_atoms_bohr_magnetons": [0.13, 0.13, 0.0, -0.04, 0.02, 0.02, 0.0, 0.06, 0.01, 0.0, -0.0, -0.02, 0.01, -0.01, -0.0, 0.04, 0.02, -0.03, 0.02, -0.27, 2.64, 2.61, 0.05, 3.09, 2.58, 2.43, 2.43, 0.08, 3.1, 2.57, 2.44, 2.44, 0.08, 3.1, 2.53, 2.36, 2.4, 0.06, 2.57, 2.65, 2.64, 2.61, 0.05, 3.09, 2.58, 2.43, 2.43, 0.08, 3.1, 2.57, 2.43, 2.41, 0.07, 3.09, 2.57, 2.35, 2.43, 0.06, 3.0, 2.61], "structure": {"cell_A": [[5.254, 0.0, 0.0], [0.0, 5.254, 0.0], [0.0, 0.0, 40.32]], "symbols": "Nb Nb Te Nb Nb Nb Te Nb Nb Nb Te Nb Nb Nb Te Nb Nb Nb Te Nb Fe Fe N Fe Fe Fe Fe N Fe Fe Fe Fe N Fe Fe Fe Fe N Fe Fe Fe Fe N Fe Fe Fe Fe N Fe Fe Fe Fe N Fe Fe Fe Fe N Fe Fe", "substrate_atoms": 20, "positions_from_the_learned_potential_A": [[1.25, 5.25, 7.11], [4.0, 5.25, 7.11], [2.63, 2.62, 6.73], [0.0, 2.62, 8.11], [2.63, 1.32, 9.49], [2.63, 3.94, 9.49], [0.0, 5.25, 9.62], [5.25, 2.63, 10.8], [1.31, 0.0, 12.15], [3.94, 0.0, 12.15], [2.63, 2.63, 12.15], [0.0, 2.63, 13.4], [2.62, 1.32, 14.78], [2.62, 3.93, 14.79], [5.24, 0.0, 14.81], [0.05, 2.63, 15.93], [1.27, 5.23, 17.58], [3.9, 5.23, 17.68], [2.83, 2.61, 17.41], [0.28, 2.57, 18.42], [0.82, 0.02, 33.59], [3.45, 0.02, 33.59], [4.76, 3.96, 33.59], [4.76, 1.33, 31.65], [4.76, 3.96, 31.65], [0.82, 0.02, 29.71], [3.45, 0.02, 29.71], [4.76, 3.96, 29.71], [4.76, 1.33, 27.78], [4.76, 3.96, 27.78], [0.82, 0.02, 25.84], [3.45, 0.02, 25.84], [4.76, 3.96, 25.84], [4.76, 1.33, 23.91], [4.76, 3.96, 23.91], [0.82, 0.02, 21.97], [3.45, 0.02, 21.97], [4.76, 3.96, 21.97], [4.76, 1.33, 20.04], [4.76, 3.96, 20.04], [3.45, 2.64, 33.59], [0.82, 2.64, 33.59], [2.14, 1.33, 33.59], [2.14, 3.96, 31.65], [2.14, 1.33, 31.65], [3.45, 2.64, 29.71], [0.82, 2.64, 29.71], [2.14, 1.33, 29.71], [2.14, 3.96, 27.78], [2.14, 1.33, 27.78], [3.45, 2.64, 25.84], [0.82, 2.64, 25.84], [2.14, 1.33, 25.84], [2.14, 3.96, 23.91], [2.14, 1.33, 23.91], [3.45, 2.64, 21.97], [0.82, 2.64, 21.97], [2.14, 1.33, 21.97], [2.14, 3.96, 20.04], [2.14, 1.33, 20.04]], "relaxed_positions_A": [[1.25, 5.25, 7.11], [4.0, 5.25, 7.11], [2.63, 2.62, 6.73], [0.0, 2.62, 8.11], [2.63, 1.32, 9.49], [2.63, 3.94, 9.49], [0.0, 5.25, 9.62], [5.25, 2.63, 10.8], [1.31, 0.0, 12.15], [3.94, 0.0, 12.15], [2.63, 2.63, 12.15], [0.0, 2.62, 13.45], [2.63, 1.31, 14.76], [2.63, 3.93, 14.77], [5.25, -0.0, 14.8], [0.03, 2.62, 16.04], [1.28, 5.25, 17.45], [3.94, 5.24, 17.5], [2.71, 2.59, 17.38], [0.16, 2.56, 18.62], [0.71, 0.25, 33.58], [3.34, 0.25, 33.58], [4.65, 4.19, 33.58], [4.65, 1.57, 31.65], [4.65, 4.19, 31.65], [0.71, 0.25, 29.71], [3.34, 0.25, 29.71], [4.65, 4.19, 29.71], [4.65, 1.57, 27.77], [4.65, 4.19, 27.77], [0.71, 0.25, 25.84], [3.34, 0.25, 25.84], [4.65, 4.19, 25.84], [4.61, 1.57, 23.9], [4.71, 4.13, 23.9], [0.72, 0.26, 22.11], [3.33, 0.19, 22.1], [4.69, 4.18, 21.97], [4.35, 1.53, 20.44], [5.05, 4.62, 19.98], [3.34, 2.88, 33.58], [0.71, 2.88, 33.58], [2.02, 1.57, 33.58], [2.02, 4.19, 31.65], [2.02, 1.57, 31.65], [3.34, 2.88, 29.71], [0.71, 2.88, 29.71], [2.02, 1.57, 29.71], [2.02, 4.19, 27.77], [2.02, 1.57, 27.77], [3.34, 2.88, 25.84], [0.71, 2.88, 25.84], [2.02, 1.57, 25.84], [2.05, 4.19, 23.93], [1.98, 1.62, 23.9], [3.28, 2.94, 21.94], [0.72, 2.86, 21.78], [2.03, 1.54, 21.95], [2.42, 4.02, 19.84], [1.96, 1.14, 20.0]], "largest_force_eV_per_A": 0.07}, "run_times": ["structure search with the learned potential PET-MAD and D3 (60 atoms): 133 s on 16 vCPUs (AMD EPYC).", "r²SCAN+rVV10 relaxation of a slab in our DFT code, 6 runs (20 to 60 atoms): 51 to 1,981 s each on 16 vCPUs (AMD EPYC, Intel Xeon).", "r²SCAN+rVV10 single point of a slab in our DFT code, 5 runs (20 to 60 atoms): 30 to 1,763 s each on 16 vCPUs (AMD EPYC, Intel Xeon)."]}